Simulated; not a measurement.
{"formula": "SmRh3Si2", "space_group": "P6/mmm", "property": "Raman spectrum", "method": {"name": "harmonic modes at Γ, from force constants by perturbation theory in r²SCAN", "program": "Our DFT code, with our own scripts for the modes and their symmetries", "known_error": "In our tests on 8 metals, half of 23 measured Raman lines were met within 2.1%, but three were 13 to 15% off."}, "notes": ["Only a few kinds of bond are examined in naming a mode's motion, so it may also stretch others.", "The lines' areas aren't calculated.", "The k-points can move a metal's low modes far: in our tests a denser mesh raised one by half in one metal, and made a large imaginary one real in another.", "Our tests of these vibrations against measurement had no crystal with a partly filled 4f shell in the core.", "The remaining notes are on the crystal's structure and ground state.", "A real form can lie above another if it is made at high pressure or temperature. DFT can also misrank two forms, as r²SCAN puts rutile above anatase, and hcp Co above bcc.", "Sm is calculated as trivalent, with its 4f electrons held in the core, so their moment and levels are left out. Its PAW file is pslibrary's, regenerated with an added f projector that was set by agreement with VASP."], "caution": "Some of these results are doubtful; see the notes after them.", "values": {"lines_allowed_by_symmetry": 1, "strongest_line_cm-1": 336, "strongest_line_percent_of_area": null, "strongest_line_efficiency_1e-9_per_cm_per_sr": null, "total_efficiency_1e-9_per_cm_per_sr": null, "lines": [{"frequency_cm-1": 336, "symmetry": "E2g", "kinetic_energy_and_motion": "Si 100%; stretches Rh–Si"}], "optical_modes_by_where_symmetry_allows_them": {"Raman": "E2g", "infrared": "2A2u + 3E1u", "neither Raman nor infrared": "B1g + B1u + B2u + E2u"}}, "structure": {"cell": {"a": 5.536, "c": 3.639}, "sites": [["Sm", "1a", 0, 0, 0], ["Rh", "3g", 0.5, 0, 0.5], ["Si", "2c", "1/3", "2/3", 0]], "relaxed_in": "r²SCAN", "starting_structure": "a calculated one from the Materials Project"}, "ground_state": {"method": "r²SCAN", "program": "our DFT code", "energy_above_hull_meV_per_atom": 45, "magnetic_order_without_4f_moments": "none"}, "notes_on_the_results": {"notes": ["In r²SCAN the crystal has no gap, so any laser would be in resonance.", "Its harmonic spectrum, by frozen waves, has a mode of 127i cm⁻¹ at L, so the crystal may distort at 0 K, and all of this is for the undistorted structure.", "The remaining notes are on the crystal's structure and ground state.", "The crystal lies 45 meV per atom above another structure of this formula, one built by analogy with a form of CeRh₃Si₂, in space group Imma."]}, "run_times": {"this_property": ["Our DFT code, r²SCAN DFPT Γ-point phonons with their ground state (6 atoms, 1,134 k-points): 8.9 min on 16 vCPUs (Intel Xeon)."]}}